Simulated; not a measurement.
{"series": "Core levels after adsorption of Hf(OMe)4 on amorphous SiO₂", "what_changes": "how the surface is ended", "about": "These values are gathered from the members' own records, and the series may have further members that aren't given here. A pair of members is compared in the methods that have both. The methods disagree on it if two put it in opposite orders, each by more than any stated margin, and it's otherwise too close to tell if one is within that margin. Signs are counted likewise. A percentage is null where the mean size is within the margin. Agreement between methods doesn't show that they're right.", "quantities": [{"quantity": "Hf 4f7/2 binding energy from the clean face's vacuum level, in eV", "methods_and_checks": ["Plane-wave PAW DFT in VASP 6.6.1, as the difference of total energies with and without a core hole, corrected on a surface for the hole's periodic images. Each functional takes the same structure, which r²SCAN+rVV10 in our DFT code relaxed, mostly from a learned potential's proposal. Each element's binding energies are tied to one measured line, so the functionals' agreement on their size shows little, and it's their changes between members that test them. The runs have a frozen core, and on our test molecules r²SCAN's 2p shifts of Al, Si, P and S were on average 6 to 7% larger than all-electron PySCF's, by up to 0.6 eV, and some metals' were off by as large a share or more. A small shift whose initial- and final-state parts nearly cancel can be off by a larger one. A member with unlike atoms of an element gives the sort that its note names. Unless the quantity names an element, that atom can be of another element from one member to the next, as the one that binds comes first. Outside metals each face has its own zero, its vacuum level, so a change of binding energy between faces includes that of their potentials, and spectra wouldn't show it as it stands. Members can differ in their site and coverage, and their own records have the known errors."], "members": [{"member": "amorphous SiO₂ with 4.1 Si–CH₃ per nm²", "note": "4f7/2 of Hf in Hf(OMe)4, bonded to 4 O, and to O of the surface; its sort is unchecked against measurements", "r²SCAN": 21.47, "HSE06": 21.5, "PBEsol": 21.07}, {"member": "amorphous SiO₂ with 4.1 F per nm²", "note": "4f7/2 of Hf in Hf(OMe)4, bonded to 4 O, and to O of the surface; its sort is unchecked against measurements", "r²SCAN": 22.53, "HSE06": 22.56, "PBEsol": 22.14}, {"member": "amorphous SiO₂ with 4.1 OH per nm²", "note": "4f7/2 of Hf in Hf(OMe)4, bonded to 4 O, and to O of the surface; its own record has a doubt; its sort is unchecked against measurements", "r²SCAN": 21.99, "HSE06": 22.02, "PBEsol": 21.61}, {"member": "dried amorphous SiO₂, with strained, exposed Si and 1.4 free OH per nm²", "note": "4f7/2 of Hf in Hf(OMe)4, bonded to 4 O, and to O of the surface; its sort is unchecked against measurements", "r²SCAN": 23.04, "HSE06": 23.09, "PBEsol": 22.66}], "agreement": {"margin": 0.1, "all methods": {"on_each_member's_sign": {"agree": 4, "disagree": 0}, "on_each_pair's_order": {"agree": 6, "disagree": 0}}, "HSE06 against r²SCAN": {"on_each_member's_sign": {"agree": 4, "disagree": 0}, "on_each_pair's_order": {"agree": 6, "disagree": 0}, "mean_difference": 0.035, "mean_absolute_difference_as_percent_of_the_mean_size": 0.2, "mean_absolute_difference_in_changes_between_members_as_percent_of_their_mean_size": 1.1}, "PBEsol against r²SCAN": {"on_each_member's_sign": {"agree": 4, "disagree": 0}, "on_each_pair's_order": {"agree": 6, "disagree": 0}, "mean_difference": -0.387, "mean_absolute_difference_as_percent_of_the_mean_size": 1.7, "mean_absolute_difference_in_changes_between_members_as_percent_of_their_mean_size": 1.3}}}, {"quantity": "shift from free Hf(OMe)4's Hf bonded to 4 O, in eV", "methods_and_checks": ["Plane-wave PAW DFT in VASP 6.6.1, as the difference of total energies with and without a core hole, corrected on a surface for the hole's periodic images. Each functional takes the same structure, which r²SCAN+rVV10 in our DFT code relaxed, mostly from a learned potential's proposal. Each element's binding energies are tied to one measured line, so the functionals' agreement on their size shows little, and it's their changes between members that test them. The runs have a frozen core, and on our test molecules r²SCAN's 2p shifts of Al, Si, P and S were on average 6 to 7% larger than all-electron PySCF's, by up to 0.6 eV, and some metals' were off by as large a share or more. A small shift whose initial- and final-state parts nearly cancel can be off by a larger one. A member with unlike atoms of an element gives the sort that its note names. Unless the quantity names an element, that atom can be of another element from one member to the next, as the one that binds comes first. Outside metals each face has its own zero, its vacuum level, so a change of binding energy between faces includes that of their potentials, and spectra wouldn't show it as it stands. Members can differ in their site and coverage, and their own records have the known errors."], "members": [{"member": "amorphous SiO₂ with 4.1 Si–CH₃ per nm²", "note": "4f7/2 of Hf in Hf(OMe)4, bonded to 4 O, and to O of the surface; counted from free Hf(OMe)4's Hf bonded to 4 O; its sort is unchecked against measurements", "r²SCAN": -0.06, "HSE06": -0.05, "PBEsol": -0.13}, {"member": "amorphous SiO₂ with 4.1 F per nm²", "note": "4f7/2 of Hf in Hf(OMe)4, bonded to 4 O, and to O of the surface; counted from free Hf(OMe)4's Hf bonded to 4 O; its sort is unchecked against measurements", "r²SCAN": 1.0, "HSE06": 1.01, "PBEsol": 0.94}, {"member": "amorphous SiO₂ with 4.1 OH per nm²", "note": "4f7/2 of Hf in Hf(OMe)4, bonded to 4 O, and to O of the surface; counted from free Hf(OMe)4's Hf bonded to 4 O; its own record has a doubt; its sort is unchecked against measurements", "r²SCAN": 0.46, "HSE06": 0.48, "PBEsol": 0.41}, {"member": "dried amorphous SiO₂, with strained, exposed Si and 1.4 free OH per nm²", "note": "4f7/2 of Hf in Hf(OMe)4, bonded to 4 O, and to O of the surface; counted from free Hf(OMe)4's Hf bonded to 4 O; its sort is unchecked against measurements", "r²SCAN": 1.51, "HSE06": 1.54, "PBEsol": 1.45}], "agreement": {"margin": 0.1, "all methods": {"on_each_member's_sign": {"agree": 3, "disagree": 0, "too_close_to_tell": 1}, "on_each_pair's_order": {"agree": 6, "disagree": 0}}, "HSE06 against r²SCAN": {"on_each_member's_sign": {"agree": 3, "disagree": 0, "too_close_to_tell": 1}, "on_each_pair's_order": {"agree": 6, "disagree": 0}, "mean_difference": 0.0175, "mean_absolute_difference_as_percent_of_the_mean_size": 2.3, "mean_absolute_difference_in_changes_between_members_as_percent_of_their_mean_size": 1.3}, "PBEsol against r²SCAN": {"on_each_member's_sign": {"agree": 3, "disagree": 0, "too_close_to_tell": 1}, "on_each_pair's_order": {"agree": 6, "disagree": 0}, "mean_difference": -0.06, "mean_absolute_difference_as_percent_of_the_mean_size": 7.9, "mean_absolute_difference_in_changes_between_members_as_percent_of_their_mean_size": 1.1}}}, {"quantity": "O 1s binding energy from the clean face's vacuum level, in eV", "methods_and_checks": ["Plane-wave PAW DFT in VASP 6.6.1, as the difference of total energies with and without a core hole, corrected on a surface for the hole's periodic images. Each functional takes the same structure, which r²SCAN+rVV10 in our DFT code relaxed, mostly from a learned potential's proposal. Each element's binding energies are tied to one measured line, so the functionals' agreement on their size shows little, and it's their changes between members that test them. The runs have a frozen core, and on our test molecules r²SCAN's 2p shifts of Al, Si, P and S were on average 6 to 7% larger than all-electron PySCF's, by up to 0.6 eV, and some metals' were off by as large a share or more. A small shift whose initial- and final-state parts nearly cancel can be off by a larger one. A member with unlike atoms of an element gives the sort that its note names. Unless the quantity names an element, that atom can be of another element from one member to the next, as the one that binds comes first. Outside metals each face has its own zero, its vacuum level, so a change of binding energy between faces includes that of their potentials, and spectra wouldn't show it as it stands. Members can differ in their site and coverage, and their own records have the known errors."], "members": [{"member": "amorphous SiO₂ with 4.1 Si–CH₃ per nm²", "note": "1s of O in Hf(OMe)4, bonded to C and Hf, and to Si of the surface; its sort is unchecked against measurements", "r²SCAN": 537.8, "HSE06": 537.8, "PBEsol": 537.83}, {"member": "amorphous SiO₂ with 4.1 F per nm²", "note": "1s of O in Hf(OMe)4, bonded to C and Hf, and to Si of the surface; its sort is unchecked against measurements", "r²SCAN": 539.02, "HSE06": 539.05, "PBEsol": 539.07}, {"member": "amorphous SiO₂ with 4.1 OH per nm²", "note": "1s of O in Hf(OMe)4, bonded to C and Hf, and to Si of the surface; its own record has a doubt; its sort is unchecked against measurements", "r²SCAN": 538.02, "HSE06": 538.04, "PBEsol": 538.09}, {"member": "dried amorphous SiO₂, with strained, exposed Si and 1.4 free OH per nm²", "note": "1s of O in Hf(OMe)4, bonded to C and Hf, and to Si of the surface; the mean of 1 at 538.86 and 1 at 539.39 in r²SCAN; its sort is unchecked against measurements", "r²SCAN": 539.13, "HSE06": 539.16, "PBEsol": 539.19}], "agreement": {"margin": 0.1, "all methods": {"on_each_member's_sign": {"agree": 4, "disagree": 0}, "on_each_pair's_order": {"agree": 6, "disagree": 0}}, "HSE06 against r²SCAN": {"on_each_member's_sign": {"agree": 4, "disagree": 0}, "on_each_pair's_order": {"agree": 6, "disagree": 0}, "mean_difference": 0.02, "mean_absolute_difference_as_percent_of_the_mean_size": 0.0, "mean_absolute_difference_in_changes_between_members_as_percent_of_their_mean_size": 2.0}, "PBEsol against r²SCAN": {"on_each_member's_sign": {"agree": 4, "disagree": 0}, "on_each_pair's_order": {"agree": 6, "disagree": 0}, "mean_difference": 0.0525, "mean_absolute_difference_as_percent_of_the_mean_size": 0.0, "mean_absolute_difference_in_changes_between_members_as_percent_of_their_mean_size": 2.6}}}, {"quantity": "shift from free Hf(OMe)4's O bonded to C and Hf, in eV", "methods_and_checks": ["Plane-wave PAW DFT in VASP 6.6.1, as the difference of total energies with and without a core hole, corrected on a surface for the hole's periodic images. Each functional takes the same structure, which r²SCAN+rVV10 in our DFT code relaxed, mostly from a learned potential's proposal. Each element's binding energies are tied to one measured line, so the functionals' agreement on their size shows little, and it's their changes between members that test them. The runs have a frozen core, and on our test molecules r²SCAN's 2p shifts of Al, Si, P and S were on average 6 to 7% larger than all-electron PySCF's, by up to 0.6 eV, and some metals' were off by as large a share or more. A small shift whose initial- and final-state parts nearly cancel can be off by a larger one. A member with unlike atoms of an element gives the sort that its note names. Unless the quantity names an element, that atom can be of another element from one member to the next, as the one that binds comes first. Outside metals each face has its own zero, its vacuum level, so a change of binding energy between faces includes that of their potentials, and spectra wouldn't show it as it stands. Members can differ in their site and coverage, and their own records have the known errors."], "members": [{"member": "amorphous SiO₂ with 4.1 Si–CH₃ per nm²", "note": "1s of O in Hf(OMe)4, bonded to C and Hf, and to Si of the surface; counted from free Hf(OMe)4's O bonded to C and Hf; its sort is unchecked against measurements", "r²SCAN": 0.91, "HSE06": 0.93, "PBEsol": 0.82}, {"member": "amorphous SiO₂ with 4.1 F per nm²", "note": "1s of O in Hf(OMe)4, bonded to C and Hf, and to Si of the surface; counted from free Hf(OMe)4's O bonded to C and Hf; its sort is unchecked against measurements", "r²SCAN": 2.13, "HSE06": 2.18, "PBEsol": 2.06}, {"member": "amorphous SiO₂ with 4.1 OH per nm²", "note": "1s of O in Hf(OMe)4, bonded to C and Hf, and to Si of the surface; counted from free Hf(OMe)4's O bonded to C and Hf; its own record has a doubt; its sort is unchecked against measurements", "r²SCAN": 1.13, "HSE06": 1.17, "PBEsol": 1.09}, {"member": "dried amorphous SiO₂, with strained, exposed Si and 1.4 free OH per nm²", "note": "1s of O in Hf(OMe)4, bonded to C and Hf, and to Si of the surface; the mean of 1 at 1.98 and 1 at 2.50 in r²SCAN; counted from free Hf(OMe)4's O bonded to C and Hf; its sort is unchecked against measurements", "r²SCAN": 2.24, "HSE06": 2.29, "PBEsol": 2.19}], "agreement": {"margin": 0.1, "all methods": {"on_each_member's_sign": {"agree": 4, "disagree": 0}, "on_each_pair's_order": {"agree": 6, "disagree": 0}}, "HSE06 against r²SCAN": {"on_each_member's_sign": {"agree": 4, "disagree": 0}, "on_each_pair's_order": {"agree": 6, "disagree": 0}, "mean_difference": 0.04, "mean_absolute_difference_as_percent_of_the_mean_size": 2.5, "mean_absolute_difference_in_changes_between_members_as_percent_of_their_mean_size": 2.0}, "PBEsol against r²SCAN": {"on_each_member's_sign": {"agree": 4, "disagree": 0}, "on_each_pair's_order": {"agree": 6, "disagree": 0}, "mean_difference": -0.0625, "mean_absolute_difference_as_percent_of_the_mean_size": 3.9, "mean_absolute_difference_in_changes_between_members_as_percent_of_their_mean_size": 3.4}}}, {"quantity": "C 1s binding energy from the clean face's vacuum level, in eV", "methods_and_checks": ["Plane-wave PAW DFT in VASP 6.6.1, as the difference of total energies with and without a core hole, corrected on a surface for the hole's periodic images. Each functional takes the same structure, which r²SCAN+rVV10 in our DFT code relaxed, mostly from a learned potential's proposal. Each element's binding energies are tied to one measured line, so the functionals' agreement on their size shows little, and it's their changes between members that test them. The runs have a frozen core, and on our test molecules r²SCAN's 2p shifts of Al, Si, P and S were on average 6 to 7% larger than all-electron PySCF's, by up to 0.6 eV, and some metals' were off by as large a share or more. A small shift whose initial- and final-state parts nearly cancel can be off by a larger one. A member with unlike atoms of an element gives the sort that its note names. Unless the quantity names an element, that atom can be of another element from one member to the next, as the one that binds comes first. Outside metals each face has its own zero, its vacuum level, so a change of binding energy between faces includes that of their potentials, and spectra wouldn't show it as it stands. Members can differ in their site and coverage, and their own records have the known errors."], "members": [{"member": "amorphous SiO₂ with 4.1 Si–CH₃ per nm²", "note": "1s of C in Hf(OMe)4, bonded to 3 H and O; the mean of 2 at 290.76 and 2 at 291.60 in r²SCAN; its sort is unchecked against measurements", "r²SCAN": 291.18, "HSE06": 291.2, "PBEsol": 291.04}, {"member": "amorphous SiO₂ with 4.1 F per nm²", "note": "1s of C in Hf(OMe)4, bonded to 3 H and O; its sort is unchecked against measurements", "r²SCAN": 292.36, "HSE06": 292.39, "PBEsol": 292.28}, {"member": "amorphous SiO₂ with 4.1 OH per nm²", "note": "1s of C in Hf(OMe)4, bonded to 3 H and O; its own record has a doubt; its sort is unchecked against measurements", "r²SCAN": 291.67, "HSE06": 291.7, "PBEsol": 291.6}, {"member": "dried amorphous SiO₂, with strained, exposed Si and 1.4 free OH per nm²", "note": "1s of C in Hf(OMe)4, bonded to 3 H and O; its sort is unchecked against measurements", "r²SCAN": 292.78, "HSE06": 292.83, "PBEsol": 292.7}], "agreement": {"margin": 0.1, "all methods": {"on_each_member's_sign": {"agree": 4, "disagree": 0}, "on_each_pair's_order": {"agree": 6, "disagree": 0}}, "HSE06 against r²SCAN": {"on_each_member's_sign": {"agree": 4, "disagree": 0}, "on_each_pair's_order": {"agree": 6, "disagree": 0}, "mean_difference": 0.0325, "mean_absolute_difference_as_percent_of_the_mean_size": 0.0, "mean_absolute_difference_in_changes_between_members_as_percent_of_their_mean_size": 1.6}, "PBEsol against r²SCAN": {"on_each_member's_sign": {"agree": 4, "disagree": 0}, "on_each_pair's_order": {"agree": 6, "disagree": 0}, "mean_difference": -0.0925, "mean_absolute_difference_as_percent_of_the_mean_size": 0.0, "mean_absolute_difference_in_changes_between_members_as_percent_of_their_mean_size": 3.8}}}, {"quantity": "shift from free Hf(OMe)4's C bonded to 3 H and O, in eV", "methods_and_checks": ["Plane-wave PAW DFT in VASP 6.6.1, as the difference of total energies with and without a core hole, corrected on a surface for the hole's periodic images. Each functional takes the same structure, which r²SCAN+rVV10 in our DFT code relaxed, mostly from a learned potential's proposal. Each element's binding energies are tied to one measured line, so the functionals' agreement on their size shows little, and it's their changes between members that test them. The runs have a frozen core, and on our test molecules r²SCAN's 2p shifts of Al, Si, P and S were on average 6 to 7% larger than all-electron PySCF's, by up to 0.6 eV, and some metals' were off by as large a share or more. A small shift whose initial- and final-state parts nearly cancel can be off by a larger one. A member with unlike atoms of an element gives the sort that its note names. Unless the quantity names an element, that atom can be of another element from one member to the next, as the one that binds comes first. Outside metals each face has its own zero, its vacuum level, so a change of binding energy between faces includes that of their potentials, and spectra wouldn't show it as it stands. Members can differ in their site and coverage, and their own records have the known errors."], "members": [{"member": "amorphous SiO₂ with 4.1 Si–CH₃ per nm²", "note": "1s of C in Hf(OMe)4, bonded to 3 H and O; the mean of 2 at -1.22 and 2 at -0.37 in r²SCAN; counted from free Hf(OMe)4's C bonded to 3 H and O; its sort is unchecked against measurements", "r²SCAN": -0.8, "HSE06": -0.8, "PBEsol": -0.89}, {"member": "amorphous SiO₂ with 4.1 F per nm²", "note": "1s of C in Hf(OMe)4, bonded to 3 H and O; counted from free Hf(OMe)4's C bonded to 3 H and O; its sort is unchecked against measurements", "r²SCAN": 0.39, "HSE06": 0.39, "PBEsol": 0.34}, {"member": "amorphous SiO₂ with 4.1 OH per nm²", "note": "1s of C in Hf(OMe)4, bonded to 3 H and O; counted from free Hf(OMe)4's C bonded to 3 H and O; its own record has a doubt; its sort is unchecked against measurements", "r²SCAN": -0.31, "HSE06": -0.31, "PBEsol": -0.34}, {"member": "dried amorphous SiO₂, with strained, exposed Si and 1.4 free OH per nm²", "note": "1s of C in Hf(OMe)4, bonded to 3 H and O; counted from free Hf(OMe)4's C bonded to 3 H and O; its sort is unchecked against measurements", "r²SCAN": 0.81, "HSE06": 0.82, "PBEsol": 0.76}], "agreement": {"margin": 0.1, "all methods": {"on_each_member's_sign": {"agree": 4, "disagree": 0}, "on_each_pair's_order": {"agree": 6, "disagree": 0}}, "HSE06 against r²SCAN": {"on_each_member's_sign": {"agree": 4, "disagree": 0}, "on_each_pair's_order": {"agree": 6, "disagree": 0}, "mean_difference": 0.0025, "mean_absolute_difference_as_percent_of_the_mean_size": 0.4, "mean_absolute_difference_in_changes_between_members_as_percent_of_their_mean_size": 0.5}, "PBEsol against r²SCAN": {"on_each_member's_sign": {"agree": 4, "disagree": 0}, "on_each_pair's_order": {"agree": 6, "disagree": 0}, "mean_difference": -0.055, "mean_absolute_difference_as_percent_of_the_mean_size": 9.5, "mean_absolute_difference_in_changes_between_members_as_percent_of_their_mean_size": 3.3}}}, {"quantity": "shift from the substrate's own line, of a surface atom that the species has changed, in eV", "methods_and_checks": ["Plane-wave PAW DFT in VASP 6.6.1, as the difference of total energies with and without a core hole, corrected on a surface for the hole's periodic images. Each functional takes the same structure, which r²SCAN+rVV10 in our DFT code relaxed, mostly from a learned potential's proposal. Each element's binding energies are tied to one measured line, so the functionals' agreement on their size shows little, and it's their changes between members that test them. The runs have a frozen core, and on our test molecules r²SCAN's 2p shifts of Al, Si, P and S were on average 6 to 7% larger than all-electron PySCF's, by up to 0.6 eV, and some metals' were off by as large a share or more. A small shift whose initial- and final-state parts nearly cancel can be off by a larger one. A member with unlike atoms of an element gives the sort that its note names. Unless the quantity names an element, that atom can be of another element from one member to the next, as the one that binds comes first. Outside metals each face has its own zero, its vacuum level, so a change of binding energy between faces includes that of their potentials, and spectra wouldn't show it as it stands. Members can differ in their site and coverage, and their own records have the known errors."], "members": [{"member": "amorphous SiO₂ with 4.1 Si–CH₃ per nm²", "note": "2p3/2 of surface Si bonded to 4 O, and to O of the species; its sort is unchecked against measurements", "r²SCAN": 0.29, "HSE06": 0.33, "PBEsol": 0.25}, {"member": "amorphous SiO₂ with 4.1 F per nm²", "note": "2p3/2 of surface Si bonded to 4 O, and to O of the species; its sort is unchecked against measurements", "r²SCAN": 0.01, "HSE06": 0.03, "PBEsol": -0.03}, {"member": "amorphous SiO₂ with 4.1 OH per nm²", "note": "2p3/2 of surface Si bonded to 4 O, and to O of the species; its own record has a doubt; its sort is unchecked against measurements", "r²SCAN": 0.2, "HSE06": 0.21, "PBEsol": 0.18}, {"member": "dried amorphous SiO₂, with strained, exposed Si and 1.4 free OH per nm²", "note": "2p3/2 of surface Si bonded to 4 O, and to O of the species; its sort is unchecked against measurements", "r²SCAN": 0.36, "HSE06": 0.4, "PBEsol": 0.34}], "agreement": {"margin": 0.1, "all methods": {"on_each_member's_sign": {"agree": 3, "disagree": 0, "too_close_to_tell": 1}, "on_each_pair's_order": {"agree": 4, "disagree": 0, "too_close_to_tell": 2}}, "HSE06 against r²SCAN": {"on_each_member's_sign": {"agree": 3, "disagree": 0, "too_close_to_tell": 1}, "on_each_pair's_order": {"agree": 4, "disagree": 0, "too_close_to_tell": 2}, "mean_difference": 0.0275, "mean_absolute_difference_as_percent_of_the_mean_size": 12.8, "mean_absolute_difference_in_changes_between_members_as_percent_of_their_mean_size": 9.6}, "PBEsol against r²SCAN": {"on_each_member's_sign": {"agree": 3, "disagree": 0, "too_close_to_tell": 1}, "on_each_pair's_order": {"agree": 4, "disagree": 0, "too_close_to_tell": 2}, "mean_difference": -0.03, "mean_absolute_difference_as_percent_of_the_mean_size": 14.0, "mean_absolute_difference_in_changes_between_members_as_percent_of_their_mean_size": 7.0}}}]}